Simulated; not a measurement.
{"title": "Co-reactant's ligand exchange, on α-cristobalite SiO₂(101) with 4.9 single silanols per nm²: first Ni(iPr-amd)₂ binds at O–H and loses iPr-amd as HiPr-amd; and in this step HCOOH replaces the grafted group's iPr-amd with O₂CH, releasing HiPr-amd", "sort": "co-reactant's ligand exchange", "process": "Steps of this sort occur in a co-reactant's half-cycle of atomic layer deposition. These molecules and this surface are one of many combinations that were calculated for comparison, and need not be a working process.", "equation": "O–Ni(iPr-amd)* + HCOOH → O–Ni(O₂CH)* + HiPr-amd", "notation": "A star marks what is bound to the surface. The atoms before a grafted atom count the surface's hydrogens that its ligands have taken, and it may be bonded to more. iPr-amd is N,N'-diisopropylacetamidinato.", "surface": "α-cristobalite SiO₂(101) with 4.9 single silanols per nm², carrying the product of O–H* + Ni(iPr-amd)₂ → O–Ni(iPr-amd)* + HiPr-amd. Its Ni atom is bonded to one O and one OH of the face's own", "molecules": ["Ni(iPr-amd)₂, bis(N,N'-diisopropylacetamidinato)nickel", "HCOOH, formic acid", "HiPr-amd, N,N'-diisopropylacetamidine"], "series": [{"series": "on α-cristobalite SiO₂(101) with 4.9 single silanols per nm²: first M(iPr-amd)₂ binds at O–H and loses iPr-amd as HiPr-amd; and in this step HCOOH replaces the grafted group's iPr-amd with O₂CH, releasing HiPr-amd", "what_changes": "the central atom M", "here": "Ni"}, {"series": "on α-cristobalite SiO₂(101) with 4.9 single silanols per nm²: first NiL₂ binds at O–H and loses L as HL; and in this step HCOOH replaces the grafted group's L with O₂CH, releasing HL", "what_changes": "the ligand L", "here": "iPr-amd"}, {"series": "on α-cristobalite SiO₂(101) with 4.9 single silanols per nm²: first Ni(iPr-amd)₂ binds at O–H and loses iPr-amd as HiPr-amd; and in this step HY replaces the grafted group's iPr-amd with Y, releasing HiPr-amd", "what_changes": "the molecule HY", "here": "HCOOH"}], "method": {"slab": "The slab was cut from the bulk crystal, with two sheets of tetrahedra. Its lowest layers are held at the bulk's places, and their cut bonds are capped with H. Its top was annealed with the learned potential PET-MAD-S 1.6, and r²SCAN+rVV10 then chose among several forms. The cell has r²SCAN+rVV10's own lattice constants. For this record DFT relaxed all but the 40 held atoms of the slab's 139 (NiSi₃₂C₈H₃₂N₂O₆₄), in a periodic cell of 12.86 by 12.86 Å at 99° (1.63 nm²) that is 27.5 Å high.", "dft": "Plane-wave PAW DFT in our DFT code, with a cutoff of 540 eV (around which the plane waves fade out), the Γ point alone, Gaussian smearing of 0.01 eV and a dipole correction. Each gas is one molecule in a box, at the same cutoff. Structures were converged on r²SCAN+rVV10's own forces, to 0.03 eV/Å unless a doubt says otherwise, by our optimiser, in which a learned potential only chooses the next point. Each energy is then a single point with a search for lower electronic states, magnetic ones included. The values in HSE06-D3(BJ), rev-vdW-DF2, RPBE and ωB97M-V are such single points on r²SCAN+rVV10's structures, and not those methods' own minima or saddles. RPBE has no dispersion term, so can put a state that dispersion binds, as it does a large adsorbed molecule, far too high.", "search": "Paths were searched with the potential PET-MAD (PET-MAD-S 1.6, learned from r²SCAN without spin), with D3(BJ) added. From 4 choices of reacting atoms it relaxed 414 poses with the bonds half made, tried to climb from 56 of them to saddles, and drove the bonds from 30 other starts, and found 31 paths, repeats included. The choices were of these sorts: at the grafted Ni, with the molecule's hydrogen going straight to the iPr-amd; at the grafted Ni, with the acid's other oxygen binding. A second learned potential made 157 further searches for saddles and relaxed 200 poses of the adsorbed gas. 2 of the lowest paths were then tried in DFT. The record gives one that runs downhill from the gas if there is one, and otherwise the lowest, preferring those without side reactions. A lower path, or another reaction altogether, may exist. Any barrier between the gas and the path's start wasn't searched for in DFT.", "zero_point_terms": "They are harmonic, from the vibrations of 16 atoms at and around the reacting bonds, with all the others held. Each is for r²SCAN+rVV10's own states, and needn't suit a method whose value is between others. None is given for a value whose free molecule isn't wholly among those atoms.", "warnings": "The optimiser's points go through the program's interface for dynamics, which can warn of a trajectory's energy whenever the search jumps to an unrelated structure. A real change of electronic state at a given structure shows against its single point, and is then listed as a doubt."}, "known_errors": ["This sort of step missed our check against measurements. Against 4 measured apparent activation energies, of silanes with silica's OH and of water with Al–CH₃, with zero-point terms added, r²SCAN+rVV10 was off by 0.27 eV on average (31% of their mean size), and too low in 2. On the same structures the error was 0.26 eV (30%) in HSE06-D3(BJ), 0.28 eV (33%) in rev-vdW-DF2, 0.48 eV (56%) in RPBE. Of 5 differences over 0.3 eV between those cases, r²SCAN+rVV10 had the right sign in 3, and was off by 0.45 eV (55%) on average. One reference was measured in supercritical CO₂, and one is our slope through two measured rates. No barrier of a metal precursor, or on a nitride, was checked. As a rough test of energies, one molecule's ligand exchanges in r²SCAN+rVV10 released this share of a whole cycle's measured heat, which includes the film's condensation: 72% for Al₂O₃.", "In 97 random steps of this kind, searched with one potential, a second search with twice the tries found a path more than 0.1 eV lower, or one with no barrier, in 16, where barriers averaged 0.9 eV. Three slower ones hadn't ended, and neither search can find a mechanism that wasn't among its routes.", "On our structures, mostly of non-metals, VASP's single points repeated 133 of r²SCAN+rVV10's barriers to 0.008 eV on average (1% of their mean size), and 159 reaction energies to 0.012 eV (1%). A finer k-mesh moved such values by under 0.01 eV on average (under 1%), and by 0.17 eV at most.", "Energies are electronic ones, extrapolated to no smearing, with no zero-point, thermal or entropy terms and no spin–orbit coupling. They hold for this slab and coverage, and the slab's size wasn't varied for this case."], "doubts": ["Some of these results are doubtful; see the notes after them."], "reacting_bonds": {"site_and_mechanism": "at the grafted Ni, with the acid's other oxygen binding", "bonds_to_form": ["H143–N119", "Ni112–O142"], "bonds_to_break": ["O140–H143"], "bonds_free_to_break_or_stay": ["Ni112–N116", "Ni112–N119"]}, "outcome": "No saddle was found, and the barrier is unknown. The path ran downhill, but from a shallow minimum 0.32 eV above the adsorbed complex, and the way there wasn't calculated. So from that complex this path needs at least that much.", "values": [{"quantity": "barrier", "definition": "No saddle was found, in r²SCAN+rVV10. The other methods didn't test that.", "eV": null}, {"quantity": "adsorption energy", "definition": "The energy of the adsorbed complex less that of the reactants apart. It's negative where the gas binds, before it reacts. Only places near the reacting sites were searched.", "eV": {"r²SCAN+rVV10": -0.93, "HSE06-D3(BJ)": -0.64, "rev-vdW-DF2": -1.39, "RPBE": -0.21, "ωB97M-V": -0.69}, "agreement": "The slab's 4 methods with dispersion agree on the sign, and span 0.75 eV, or 81% of r²SCAN+rVV10's value. RPBE, without dispersion, has the same sign as r²SCAN+rVV10.", "zero_point_term_to_add_eV": {"r²SCAN+rVV10": 0.05}}, {"quantity": "reaction energy", "definition": "The energy of the products apart less that of the reactants apart. It's negative where the step releases energy. The surface after was relaxed from this path's end, and may not be in its lowest form.", "eV": {"r²SCAN+rVV10": 0.72, "HSE06-D3(BJ)": 0.76, "rev-vdW-DF2": 0.58, "RPBE": -0.13, "ωB97M-V": 0.71}, "agreement": "The slab's 4 methods with dispersion agree on the sign, and span 0.18 eV, or 25% of r²SCAN+rVV10's value. RPBE, without dispersion, has the opposite sign to r²SCAN+rVV10."}, {"quantity": "reaction energy to the lowest product found", "definition": "The same equation's energy, to the lowest product of a separate search over sites and conformers, which a learned potential proposed and DFT relaxed. No path to that product was calculated. This case's series take this value. Its route or site, before it relaxed: at the grafted Ni, with the molecule's hydrogen going straight to the iPr-amd. In it Ni112 is bonded to O105, O140, O142, O97 and C141; O140 is bonded to C141 and Ni112.", "eV": {"r²SCAN+rVV10": 0.04, "HSE06-D3(BJ)": 0.12, "rev-vdW-DF2": 0.1, "RPBE": -0.5, "ωB97M-V": 0.03}, "agreement": "The slab's 4 methods with dispersion agree on the sign, and span 0.09 eV. RPBE, without dispersion, has the opposite sign to r²SCAN+rVV10."}, {"quantity": "reaction energy before anything leaves", "definition": "The energy of the path's end less that of the reactants apart.", "eV": {"r²SCAN+rVV10": -0.79, "HSE06-D3(BJ)": -0.45, "rev-vdW-DF2": -1.29, "RPBE": -0.68, "ωB97M-V": -0.6}, "agreement": "The slab's 4 methods with dispersion agree on the sign, and span 0.84 eV, or 106% of r²SCAN+rVV10's value. RPBE, without dispersion, has the same sign as r²SCAN+rVV10.", "zero_point_term_to_add_eV": {"r²SCAN+rVV10": 0.09}}, {"quantity": "desorption energy of what leaves", "definition": "The energy of the products apart less that of the path's end. It includes the surface's relaxation afterwards, and no barrier to it was searched for.", "eV": {"r²SCAN+rVV10": 1.5, "HSE06-D3(BJ)": 1.22, "rev-vdW-DF2": 1.88, "RPBE": 0.55, "ωB97M-V": 1.31}, "agreement": "The slab's 4 methods with dispersion agree on the sign, and span 0.66 eV, or 44% of r²SCAN+rVV10's value. RPBE, without dispersion, has the same sign as r²SCAN+rVV10."}], "notes": ["DFT's first path began at -0.61 eV from the reactants apart in r²SCAN+rVV10, had no saddle, and left the barrier unknown. It then tried the proposed paths that have saddles. That gave a path whose saddles and end reach -0.71 eV, and whose last energy, with any further reactions, is +0.22 eV. It was less sound or not clearly better, so this record gives the first. The first's last energy is +0.72 eV.", "HSE06-D3(BJ)'s values are less sure, since the program warned of the surface before the step (dispersion reference change)."], "states": {"about": "All of these are r²SCAN+rVV10's, unless a key names another method. An atom's number is its place in the cell, and a bonded neighbour is any atom within about 1.3 times the sum of the covalent radii, which at a saddle can be a mere contact. Energies count from the surface before the step, with any arriving gas far away. Stiff vibrations are the harmonic ones above 1300 cm⁻¹, of the atoms around the reacting bonds alone. Atoms' moments are Hirshfeld's. A slab's gap and edges are those of the whole thin slab at its k-points, surface states and underside included, so they aren't the material's own. Where a molecule has no bound empty level, its LUMO is a state of its box. The dipole is the whole cell's, and is positive where its positive end is on top.", "in_order": [{"state": "the surface before the step", "is": "a minimum", "lengths_Å": {"Ni112–N116": 2.02, "Ni112–N119": 2.01}, "stiff_vibrations_per_cm": [1325, 1336, 1401, 1540, 2948, 2989, 3745], "bonded_neighbours_Å": {"Ni112": "O105 1.85, O98 2.10, N119 2.01, N116 2.02", "N116": "C117 1.35, C114 1.47, Ni112 2.02", "N119": "C117 1.31, C120 1.46, Ni112 2.01"}, "bader_charges_e": {"Ni112": 1.21, "N116": -1.22, "N119": -1.31}, "moments_muB": {"cell": 2.0, "Ni112": 1.67}, "gap_eV": {"r²SCAN+rVV10": 1.98, "HSE06-D3(BJ)": 3.85}, "band_edges_from_the_vacuum_eV": {"r²SCAN+rVV10": {"highest_filled": -5.2, "lowest_empty": -3.22}, "HSE06-D3(BJ)": {"highest_filled": -5.86, "lowest_empty": -2.02}}, "dipole_e_Å": 0.7}, {"state": "the arriving gas", "is": "a molecule of CH₂O₂", "lengths_Å": {"O140–H143": 0.97}, "stiff_vibrations_per_cm": [1303, 1405, 1809, 3031, 3708], "bonded_neighbours_Å": {"O140": "H143 0.97, C141 1.34", "O142": "C141 1.20", "H143": "O140 0.97"}, "bader_charges_e": {"O140": -1.15, "O142": -1.21, "H143": 0.59}, "homo_lumo_gap_eV": {"r²SCAN+rVV10": 6.06, "HSE06-D3(BJ)": 7.47}}, {"state": "the adsorbed complex", "is": "a minimum off the path, the lowest that was found with the gas whole, which may lie at another site", "energy_eV": -0.93, "lengths_Å": {"O140–H143": 1.04, "H143–O105": 1.48, "O142–H102": 1.5}, "bonded_neighbours_Å": {"H102": "O98 1.03", "O105": "Si81 1.60, Ni112 1.90", "O140": "H143 1.04, C141 1.29", "O142": "C141 1.23", "H143": "O140 1.04"}, "bader_charges_e": {"H102": 0.67, "O105": -1.49, "O140": -1.24, "O142": -1.25, "H143": 0.67, "sum over the atoms from the gas": -0.02}, "gap_eV": {"r²SCAN+rVV10": 2.08, "HSE06-D3(BJ)": 4.35}, "dipole_e_Å": 0.77}, {"state": "the path's start", "is": "a minimum", "energy_eV": -0.61, "lengths_Å": {"H143–N119": 1.54, "Ni112–O142": 1.91, "O140–H143": 1.06, "Ni112–N116": 1.84, "Ni112–N119": 1.91}, "other_bonds_since_the_reactants": "O98–Ni112 parted"}, {"state": "the path's end", "is": "a minimum", "energy_eV": -0.79, "lengths_Å": {"H143–N119": 1.05, "Ni112–O142": 1.87, "O140–H143": 1.72, "Ni112–N116": 1.86, "Ni112–N119": 1.92}, "bonded_neighbours_Å": {"Ni112": "O105 1.83, O142 1.87, N116 1.86, N119 1.92, C117 2.35", "N116": "C117 1.28, C114 1.47, Ni112 1.86", "N119": "H143 1.05, C117 1.44, C120 1.49, Ni112 1.92", "O140": "C141 1.23", "O142": "C141 1.29, Ni112 1.87", "H143": "N119 1.05"}, "bader_charges_e": {"Ni112": 1.04, "N116": -1.24, "N119": -1.11, "O140": -1.25, "O142": -1.19, "H143": 0.5}, "gap_eV": {"r²SCAN+rVV10": 2.27, "HSE06-D3(BJ)": 4.68}, "dipole_e_Å": 1.43, "other_bonds_since_the_reactants": "O98–Ni112 parted"}, {"state": "the surface after the step", "is": "a minimum", "lengths_Å": {"Ni112–O142": 1.94}, "stiff_vibrations_per_cm": [1366, 1561, 3088, 3841], "bonded_neighbours_Å": {"Ni112": "O105 1.77, O142 1.94, O140 2.02, C141 2.31", "O140": "C141 1.25, Ni112 2.02", "O142": "C141 1.29, Ni112 1.94"}, "bader_charges_e": {"Ni112": 1.22, "O140": -1.17, "O142": -1.22}, "moments_muB": {"cell": 2.0, "Ni112": 1.64, "O105": 0.16}, "gap_eV": {"r²SCAN+rVV10": 2.14, "HSE06-D3(BJ)": 4.43}, "band_edges_from_the_vacuum_eV": {"r²SCAN+rVV10": {"highest_filled": -7.26, "lowest_empty": -5.12}, "HSE06-D3(BJ)": {"highest_filled": -8.39, "lowest_empty": -3.96}}, "dipole_e_Å": 0.25, "other_bonds_since_the_reactants": "Ni112–O140 formed, and O98–Ni112 parted"}, {"state": "the leaving gas", "is": "a molecule of C₈H₁₈N₂", "lengths_Å": {"H143–N119": 1.01}, "stiff_vibrations_per_cm": [1349, 1365, 1512, 1670, 2944, 3057, 3606], "bonded_neighbours_Å": {"N116": "C117 1.28, C114 1.45", "N119": "H143 1.01, C117 1.37, C120 1.46", "H143": "N119 1.01"}, "bader_charges_e": {"N116": -1.26, "N119": -1.21, "H143": 0.38}, "homo_lumo_gap_eV": {"r²SCAN+rVV10": 4.92, "HSE06-D3(BJ)": 5.2}}]}, "structures": {"about": "Positions in Å of the reacting groups and the atoms that hold them, with the vacuum along +z. The slab is periodic in its plane, so two bonded atoms may be printed a cell apart. The minima and saddles are r²SCAN+rVV10's.", "the path's start": "O105 4.76 11.44 14.19; Ni112 5.65 11.74 15.78; C113 4.00 15.18 15.73; C114 3.44 13.82 16.13; C115 2.29 13.91 17.13; N116 4.53 12.96 16.59; C117 5.21 13.00 17.69; C118 4.97 13.80 18.92; N119 6.30 12.16 17.53; C120 6.52 11.17 18.61; C121 5.40 10.13 18.63; C122 7.87 10.50 18.46; H123 3.20 15.81 15.35; H124 4.46 15.69 16.58; H125 4.75 15.07 14.94; H126 3.06 13.34 15.23; H127 1.98 12.91 17.45; H128 2.55 14.50 18.01; H129 1.45 14.39 16.64; H130 4.21 13.32 19.55; H131 5.89 13.89 19.50; H132 4.60 14.79 18.68; H133 6.50 11.71 19.56; H134 5.53 9.43 19.45; H135 5.39 9.56 17.69; H136 4.42 10.60 18.74; H137 7.93 9.93 17.54; H138 8.69 11.23 18.47; H139 8.03 9.80 19.29; O140 8.44 12.53 16.15; C141 8.29 11.57 15.31; O142 7.24 10.93 15.12; H143 7.57 12.57 16.76; H144 9.19 11.31 14.74", "the path's end": "O105 4.80 11.41 14.17; Ni112 5.60 11.57 15.81; C113 4.07 15.07 15.63; C114 3.43 13.75 16.06; C115 2.28 13.89 17.05; N116 4.48 12.85 16.56; C117 5.12 12.93 17.67; C118 5.03 13.86 18.82; N119 6.10 11.87 17.64; C120 5.98 10.84 18.70; C121 4.63 10.14 18.61; C122 7.13 9.86 18.57; H123 3.30 15.70 15.18; H124 4.50 15.60 16.48; H125 4.85 14.90 14.89; H126 3.05 13.26 15.16; H127 1.90 12.92 17.34; H128 2.57 14.45 17.94; H129 1.49 14.44 16.55; H130 4.42 13.43 19.62; H131 6.03 14.03 19.22; H132 4.59 14.81 18.54; H133 6.05 11.35 19.67; H134 4.54 9.40 19.40; H135 4.54 9.63 17.64; H136 3.80 10.84 18.70; H137 7.06 9.31 17.63; H138 8.09 10.37 18.61; H139 7.09 9.14 19.39; O140 8.44 12.11 16.45; C141 8.27 11.16 15.68; O142 7.14 10.63 15.31; H143 7.08 12.21 17.50; H144 9.15 10.67 15.23"}, "notes_on_the_results": {"doubts": ["The program warned of the lowest product in HSE06-D3(BJ) (dispersion reference change).", "Another proposed path, which might be lower, came to nothing in DFT. The path has a hump, at which no saddle was found.", "The total spin changes between the reactants apart and the path's start. The crossing between the spin states wasn't calculated, and may lie higher or slow the step.", "The total spin changes between the path's end and the products apart. The crossing between the spin states wasn't calculated, and may lie higher or slow the step.", "The total spin changes between the reactants apart and the adsorbed complex. The crossing between the spin states wasn't calculated, and may lie higher or slow the step.", "The products apart have unpaired spins, which the path's end lacks, and the stretch on which those unpair wasn't calculated."]}, "run_times": ["search for the lowest product with the learned potential PET-MAD and D3(BJ), 2 runs (144 to 167 atoms): 990 to 1,120 s each on 16 vCPUs (AMD EPYC).", "first guesses at the step's saddles with the learned potential PET-MAD and D3(BJ), 3 runs (144 to 167 atoms): 622 to 682 s each on 16 vCPUs (AMD EPYC, Intel Xeon).", "relaxations with a learned potential, and not DFT, 4 runs (116 to 144 atoms): 24 to 54 s each on one shared H100.", "checks of the proposed structures with the learned potential PET-MAD and D3(BJ), 4 runs (144 to 167 atoms): 293 to 1,013 s each on 8 vCPUs (AMD EPYC, Intel Xeon).", "r²SCAN+rVV10 relaxation in our DFT code, with the learned potential PET-MAD choosing the steps, 39 runs (112 to 144 atoms): 32 to 1,397 s each on 16 vCPUs (AMD EPYC, Intel Xeon).", "r²SCAN+rVV10 single point in our DFT code, with a search for lower electronic states, 42 runs (112 to 144 atoms): 43 to 760 s each on 16 vCPUs (AMD EPYC, AMD EPYC 9755, Intel Xeon, Intel Xeon 6975P-C).", "r²SCAN+rVV10 relaxation of a molecule in our DFT code, with the learned potential PET-MAD choosing the steps (55 atoms): 195 s on 16 vCPUs (AMD EPYC).", "r²SCAN+rVV10 single point of a molecule in our DFT code, with a search for lower electronic states (55 atoms): 67 s on 16 vCPUs (AMD EPYC).", "search for the step's paths with the learned potential PET-MAD and D3(BJ), 2 runs (144 atoms): 10,701 to 15,781 s each on 16 vCPUs (AMD EPYC, Intel Xeon).", "searches for saddles and their ends with a learned potential, and not DFT, 6 runs (144 atoms): 10 to 439 s each on one shared H100.", "turning groups about their bonds, with no energies, 2 runs: 2 to 3 s each on 4 vCPUs (AMD EPYC, Intel Xeon).", "r²SCAN+rVV10 relaxation of a molecule in our DFT code, with the learned potential PET-MAD choosing the steps, 6 runs (5 to 28 atoms): 24 to 202 s each on 8 vCPUs (AMD EPYC, Intel Xeon).", "r²SCAN+rVV10 single point of a molecule in our DFT code, with a search for lower electronic states, 6 runs (5 to 28 atoms): 16 to 137 s each on 8 vCPUs (AMD EPYC, Intel Xeon).", "r²SCAN+rVV10 search for saddles and their ends in our DFT code, with the learned potential PET-MAD choosing the steps, 3 runs (144 atoms): 18,172 to 23,633 s each on 16 vCPUs (AMD EPYC, Intel Xeon).", "rev-vdW-DF2 single point in our DFT code, with a search for lower electronic states, 6 runs (116 to 144 atoms): 74 to 187 s each on 16 vCPUs (AMD EPYC, Intel Xeon).", "RPBE single point in our DFT code, with a search for lower electronic states, 6 runs (116 to 144 atoms): 50 to 160 s each on 16 vCPUs (AMD EPYC, Intel Xeon).", "HSE06-D3(BJ) single point in our DFT code, with a search for lower electronic states, 6 runs (116 to 144 atoms): 20 to 35 s each on one H100.", "ωB97M-V single point in our DFT code, with a search for lower electronic states, 6 runs (116 to 144 atoms): 52 to 74 s each on one H100.", "rev-vdW-DF2 single point of a molecule in our DFT code, with a search for lower electronic states, 3 runs (5 to 28 atoms): 10 to 62 s each on 8 vCPUs (AMD EPYC, AMD EPYC 9755, Intel Xeon).", "RPBE single point of a molecule in our DFT code, with a search for lower electronic states, 3 runs (5 to 28 atoms): 7 to 24 s each on 8 vCPUs (AMD EPYC, AMD EPYC 9755, Intel Xeon).", "HSE06-D3(BJ) single point of a molecule in our DFT code, with a search for lower electronic states (5 atoms): 16 s on 8 vCPUs (AMD EPYC).", "ωB97M-V single point of a molecule in our DFT code, with a search for lower electronic states (5 atoms): 42 s on 8 vCPUs (AMD EPYC).", "HSE06-D3(BJ) single point of a molecule in our DFT code, with a search for lower electronic states, 2 runs (28 atoms): 15 to 18 s each on one H100.", "ωB97M-V single point of a molecule in our DFT code, with a search for lower electronic states, 2 runs (28 atoms): 17 to 21 s each on one H100.", "r²SCAN+rVV10 force constants by finite differences in our DFT code, 10 runs (116 to 144 atoms): 1,058 to 7,001 s each on 16 vCPUs (AMD EPYC, Intel Xeon, Intel Xeon 6975P-C).", "r²SCAN+rVV10 force constants by finite differences in our DFT code, 3 runs (5 to 28 atoms): 65 to 804 s each on 8 vCPUs (AMD EPYC, AMD EPYC 9755).", "rev-vdW-DF2 single points on 3 structures in our DFT code, with a search for lower electronic states, 2 runs (144 atoms): 323 to 406 s each on 16 vCPUs (AMD EPYC 9755, Intel Xeon 6975P-C).", "RPBE single points on 3 structures in our DFT code, with a search for lower electronic states, 2 runs (144 atoms): 276 to 700 s each on 16 vCPUs (AMD EPYC 9755, Intel Xeon).", "HSE06-D3(BJ) single points on 3 structures in our DFT code, with a search for lower electronic states, 2 runs (144 atoms): 80 to 136 s each on one H100.", "ωB97M-V single points on 3 structures in our DFT code, with a search for lower electronic states, 2 runs (144 atoms): 199 to 290 s each on one H100."]}